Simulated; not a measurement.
{"formula": "InV2O6", "space_group": "P-1", "property": "lattice thermal conductivity", "of": {"temperature_K": 600}, "method": {"name": "the phonons' Boltzmann equation with three-phonon, four-phonon and isotope scattering but none by spins, and wave-like tunnelling between branches, on forces from r²SCAN+U", "program": "The DFT code, phono3py 4.13 and FourPhonon 1.3, with our own scripts for the force constants", "known_error": "In our test of r²SCAN near 300 K on 7 crystals with such strongly damped phonons, it was typically a factor of 1.4 from the measured value, and mostly too low. None of those was a metal or a magnet, or held hydrogen."}, "notes": ["Those differ slightly, which adds to the error of any difference between the runs, and can by itself fail a check.", "The crystal is taken as perfectly ordered, and any mixing of its elements on one kind of site, as in a solid solution, would usually lower the conductivity, and greatly if their masses differ widely.", "The conductivity is a mean over directions, for the perfect lattice as it is at 0 K, whether or not that survives to this temperature.", "The force constants were fitted to the forces in 68 randomly displaced supercells, with Born charges found by perturbation theory with PBEsol+U, on the crystal as relaxed in that, with a U of 2.4 eV on V.", "The forces are those of the antiferromagnetic state that was calculated, at 0 K. Heat that the spins carry is left out, and so is their scattering of phonons. That scattering would lower the lattice's part, above all where the spins are disordered. In our test at 300 K, MnF₂, MnO and MnTe, and NiO and Fe₂O₃ with a U, came out at 0.7 to 1.4 times their measured conductivities, but Cr₂O₃ at 3.4 times.", "The strongest bonds set the cubic forces' share, which says little of a loosely held atom.", "The carriers' medians are weighted by the heat that each mode carries, and that of the free path needn't be the product of the other two. These medians follow whichever modes still carry the heat, so more scattering can raise them.", "Branches are counted from the lowest at each wavevector.", "The phonons' mesh has 441 wavevectors, and a listed mode's share of the heat is that of all its equivalent wavevectors together. The modes nearest Γ also stand for the longer waves that the mesh misses, so their shares, and those of the lowest frequencies, depend on the mesh.", "Tunnelling between branches is in the conductivity, and is left out of the shares of the heat and of the medians.", "The grains' walls are taken to scatter every phonon. The values by axis within one grain have the bulk crystal's tunnelling.", "An element's sites are numbered in the order in which the structure lists them.", "The heat capacity and the diffusivity too are the vibrations' alone.", "Wavevectors q are in the reciprocal axes of the conventional cell.", "The remaining notes are on the crystal's structure and ground state.", "r²SCAN+U can choose the wrong magnetic order, or give one to a crystal that really has none.", "A U can give moments to a compound with one d electron that really has none, as it does the metal SrVO₃, and VO₂, whose ions really pair.", "With a U, an order of the d orbitals can distort a crystal far more than it really does."], "caution": "Some of these results are doubtful; see the notes after them.", "structure": {"cell": {"a": 5.045, "b": 6.643, "c": 7.137, "alpha": 105.61, "beta": 110.63, "gamma": 99.75}, "sites": [["In", "1a", 0, 0, 0], ["In", "1b", 0, 0, 0.5], ["V", "2i", 0.2652, 0.6351, 0.2247], ["V", "2i", 0.2727, 0.6261, 0.7238], ["O", "2i", 0.1616, 0.5759, 0.426], ["O", "2i", 0.1704, 0.5758, 0.9441], ["O", "2i", 0.1771, 0.8845, 0.7637], ["O", "2i", 0.2101, 0.89, 0.275], ["O", "2i", 0.3481, 0.2989, 0.1612], ["O", "2i", 0.3545, 0.3047, 0.6649]], "relaxed_in": "r²SCAN+U (U = 1 eV on V)", "starting_structure": "a calculated one from the Alexandria database"}, "values": {"conductivity_W_per_m_K": 2.8, "conductivity_by_axis_W_per_m_K": {"a": 2.8, "b": 2.3, "c": 3.4}, "principal_conductivities_W_per_m_K": [2.1, 2.7, 3.4], "isotopically_pure_conductivity_W_per_m_K": 2.8, "conductivity_in_100_nm_grains_W_per_m_K": 2.4, "conductivity_by_axis_within_one_100_nm_grain_W_per_m_K": {"a": 2.4, "b": 2.0, "c": 3.1}, "frequency_below_which_heat_is_carried_in_100_nm_grains_cm-1": {"50%": 78, "90%": 438}, "percent_of_heat_by_the_lowest_three_branches_in_100_nm_grains": 57, "lattice_thermal_diffusivity_mm2_per_s": 0.83, "isochoric_heat_capacity_MJ_per_m3_K": 3.31, "heat_carriers": {"median_free_path_nm": 11, "median_speed_km_per_s": 3.2, "median_lifetime_ps": 3.1, "percent_of_heat_capacity_that_carries_half_the_heat": 0.59}, "frequency_below_which_heat_is_carried_cm-1": {"50%": 63, "90%": 374}, "percent_of_heat_by_frequency_cm-1": {"0 to 100": 66, "100 to 200": 15, "200 to 300": 6, "300 to 400": 4, "400 to 500": 2, "500 to 600": 1, "600 to 700": 3, "over 700": 3}, "percent_of_heat_by_branch": {"1": 27, "2": 23, "3": 15, "4": 3, "5": 4, "6": 2, "7 to 54": 26}, "modes_that_carry_the_most_heat": [{"branch": 1, "at": "q = (1/9, 0, 0)", "equivalent_wavevectors": 2, "frequency_cm-1": 28, "speed_km_per_s": 3.2, "lifetime_ps": 53, "percent_of_heat": 4.8}, {"branch": 3, "at": "q = (0, 0, 1/7)", "equivalent_wavevectors": 2, "frequency_cm-1": 56, "speed_km_per_s": 6.8, "lifetime_ps": 7.3, "percent_of_heat": 2.7}, {"branch": 2, "at": "q = (1/9, 0, 0)", "equivalent_wavevectors": 2, "frequency_cm-1": 35, "speed_km_per_s": 4.2, "lifetime_ps": 12, "percent_of_heat": 2.0}, {"branch": 3, "at": "q = (1/9, 0, −1/7)", "equivalent_wavevectors": 2, "frequency_cm-1": 59, "speed_km_per_s": 6.2, "lifetime_ps": 5.7, "percent_of_heat": 1.9}, {"branch": 3, "at": "q = (1/9, 0, 0)", "equivalent_wavevectors": 2, "frequency_cm-1": 51, "speed_km_per_s": 5.8, "lifetime_ps": 6.0, "percent_of_heat": 1.8}, {"branch": 2, "at": "q = (1/9, 0, −1/7)", "equivalent_wavevectors": 2, "frequency_cm-1": 35, "speed_km_per_s": 4.0, "lifetime_ps": 12, "percent_of_heat": 1.7}, {"branch": 3, "at": "q = (0, 1/7, 0)", "equivalent_wavevectors": 2, "frequency_cm-1": 46, "speed_km_per_s": 5.8, "lifetime_ps": 5.7, "percent_of_heat": 1.6}, {"branch": 1, "at": "q = (0, 0, 1/7)", "equivalent_wavevectors": 2, "frequency_cm-1": 26, "speed_km_per_s": 3.4, "lifetime_ps": 17, "percent_of_heat": 1.6}], "heat_capacity_weighted_anharmonic_linewidth_percent_of_frequency": 6.2, "cubic_forces_at_classical_thermal_displacements_percent_of_harmonic": 21, "four_phonon_percent_of_heat_carrying_phonons_scattering": 11, "tunnelling_percent_of_conductivity": 31}, "ground_state": {"method": "r²SCAN+U", "program": "dft", "energy_above_hull_meV_per_atom": 34, "magnetic_order": "antiferromagnetic", "kind_of_order_is_decided_in_this_method": false}, "notes_on_the_results": {"notes": ["The direction of the lowest principal value lies 1° from the normal to a and c.", "The conductivity would be 9% higher without four-phonon scattering, and unchanged in the relaxation-time approximation.", "Our own correction for the longest sound waves, which phono3py's mesh samples poorly, gives 11% of the conductivity.", "Tunnelling isn't calculated again for the mean values without four-phonon scattering, with one isotope of each element and in grains, but is held at 0.87 W/(m K).", "By the fitted force constants, the lowest optical mode at Γ is 93 cm⁻¹, with 86% of its kinetic energy on In (44% on In2 and 42% on In1) and 12% on O; and the lowest mode of the waves that double the cell, at q = (1/2, 1/2, 0), is 67 cm⁻¹, with 72% of its kinetic energy on In (36% on In2 and 36% on In1) and 23% on V (14% on V1).", "At 600 K its phonons are strongly damped. Heat then also shifts their frequencies, which is left out, and can change the value by a third or more.", "A separate calculation of its harmonic spectrum, by frozen waves, found no imaginary mode at its own wavevectors.", "The remaining notes are on the crystal's structure and ground state.", "The crystal's relaxation began in space group C2/m with 9 atoms in the primitive cell, and didn't keep that symmetry.", "Against the structure on which the magnetic orders were first compared, the lowest one's relaxation shifts atoms by up to 0.09 Å."]}, "run_times": {"this_property": ["Drawing of randomly displaced supercells: 5 s on 4 vCPUs (Intel Xeon).", "r²SCAN+U single point, 73 runs (spin-polarised): from 91 s (108 atoms, 2×2×2 k-mesh) to 29 min (180 atoms, 8 k-points) on 16 vCPUs (AMD EPYC), summing to 4.5 h.", "r²SCAN+U single point (108 atoms, 12 k-points, spin-polarised): 20 min on 16 vCPUs (AMD EPYC).", "PBEsol+U single point, 4 runs (36 atoms, spin-polarised): from 12 s (24 k-points) to 33 s (128 k-points) on 16 vCPUs (AMD EPYC), summing to 92 s.", "PBEsol+U search for the lowest filling of the orbitals (36 atoms, 6 k-points, spin-polarised, light settings): 3.5 min on 4 vCPUs (AMD EPYC).", "PBEsol+U relaxation (36 atoms, 48 k-points, spin-polarised, 9 steps): 50 s on 16 vCPUs (AMD EPYC).", "PBEsol+U single point with band energies, 3 runs (36 atoms, 120 k-points, spin-polarised): from 38 s (bands at 30 k-points) to 81 s (bands at 175 k-points) on 16 vCPUs (AMD EPYC), summing to 2.9 min.", "PBEsol+U DFPT permittivity and Born charges with their ground state (36 atoms, 60 k-points, 144-point k-mesh for the field's response in a reduced basis, spin-polarised): 13 min on 32 vCPUs (AMD EPYC).", "phono3py and FourPhonon, phonon Boltzmann transport with three-phonon scattering and randomly sampled four-phonon processes, after a fit of force constants to given forces (18 atoms, 441 three-phonon q-points): 14 min on 16 vCPUs (Intel Xeon).", "Together these used 91 vCPU-hours."]}}